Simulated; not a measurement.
{"material": "amorphous SiO₂/largely crystalline HfO₂ with an oxide layer of 75% Li and 25% Ta", "family": "dipole layers between amorphous silica and largely crystalline hafnia", "design": {"dopant": "Ta", "codopant": "Li", "share": 75}, "added_cations_1e14_per_cm2": {"Li": 5.44, "Ta": 1.81}, "method": "Learned potentials made this structure. NEP89 quenched the two films, and PET-MAD relaxed them, and then, with every mass set to 25 u, melted the middle of the stack at 5000 K, held it at 3200 K for 4.5 ps, cooled it to 1400 K in 9 ps and then to 100 K, and relaxed it. r²SCAN at 500 eV (PAW, Γ point, dipole correction) then relaxed it for up to 12 steps, towards 0.12 eV/Å. Atoms tagged 0 stayed where the potentials put them, and those tagged 2 moved as one body. The undoped stacks' and crystalline oxides' values were calculated beforehand in the DFT code, with the same PAW files. A threshold shift is the vacuum step of a blank, which is the same stack with a layer of HfO₂, less this stack's.", "check_against_measurements": "This method missed its check: for six elements, differences between mean shifts were 0.32 V off, where 0.25 was allowed and predicting no change gives 0.44. That supports a large change's direction, and not its size. The other quantities are unchecked. No measured shift was compared for Li.", "limits": "There is no silicon channel, gate metal or fixed charge, and the layer was put at the interface by hand. The potentials have no explicit long-range electrostatics. PET-MAD's energies favour large dipoles more than r²SCAN's do, so it probably exaggerates differences between layers. The slab's free faces can set its gap. The melt's height is fixed by an assumed volume for each oxide, which the added thickness mostly repeats.", "note": "This is one small glass. Its step scatters from glass to glass by 0.6 to 1.2 V, depending on the layer, so only the mean of many is a prediction. A state's shares are as the DFT code divides it among the atoms, and another division would give other shares.", "zero_of_the_shifts": "The blank only adds HfO₂ to HfO₂, which should shift nothing, yet its vacuum step lies 0.26 ± 0.05 V from that of the stack with no layer, for an unknown cause. So the zero of these shifts is unsure by about that much, and those from the blank were mostly more negative than the measured ones.", "threshold_shift_of_all_cells_V": {"mean": -0.899, "standard_error": 0.077, "cells": 127, "mean_from_the_stack_with_no_layer": -0.644}, "r2SCAN": {"vacuum_step_hafnia_less_silica_eV": -1.058, "slab_gap_eV": 4.044, "highest_filled_state_shares": {"O": 0.89, "Si": 0.0, "Hf": 0.04, "Ta": 0.0, "Li": 0.07}, "lowest_empty_state_shares": {"O": 0.38, "Si": 0.0, "Hf": 0.12, "Ta": 0.49, "Li": 0.01}, "threshold_shift_V": -0.564, "largest_force_left_eV_per_angstrom": 0.087, "dopants": {"Li": {"effective_coordination_number": 3.16, "oxygen_bond_angstrom": 1.941, "share_of_its_oxygens_on_Si": 0.29, "share_of_its_oxygens_on_Hf": 0.88}, "Ta": {"effective_coordination_number": 5.32, "oxygen_bond_angstrom": 1.944, "share_of_its_oxygens_on_Si": 0.18, "share_of_its_oxygens_on_Hf": 0.82}}, "Si_O_Si_bridges": 46, "oxygens_on_one_Si": 5, "O_O_bonds": 0}, "structure_from_the_learned_potentials": {"cell_angstrom": [10.5, 10.5, 28.0], "elements": "O Si O Si O O O Si Si Si Si O O O O O O O Si O O O O O O O O Si Si O O O Si Si Si Si O O O O O Si O Si Si O O Si O O O Si Si Si O O Si O O O O O O O O O O Si Si O O Si O O O O Hf O Hf O Hf O O O O O O O Hf O O O O Hf O Hf Hf Hf Hf Hf O O O O O O O O Hf Hf O O O O O O O O Hf Hf O O Hf O Hf O O Hf O Hf O Hf O O Hf O Hf O Hf Hf O Hf O O Ta O Li Li Ta Li O O O Li Li O Li O O O", "tags": "1110001101110111100011001101110100101100111100011110000000010000010000011221121111111212211212212211222212111121112221121222222221121121221211221111111111111111", "positions_angstrom": [[9.54, 3.138, 11.619], [3.202, 2.297, 12.163], [6.483, 2.566, 9.957], [8.991, 2.382, 6.545], [5.299, 9.043, 7.444], [9.316, 6.219, 5.459], [0.672, 9.735, 15.015], [9.212, 1.498, 11.717], [4.609, 7.704, 8.027], [2.053, 5.03, 11.462], [6.2, 2.58, 11.537], [1.91, 9.838, 10.176], [9.418, 9.768, 7.807], [9.237, 1.112, 13.386], [7.064, 5.464, 9.949], [2.953, 6.394, 11.49], [4.345, 5.16, 9.756], [3.86, 3.095, 8.333], [1.38, 1.75, 6.904], [6.755, 5.609, 5.452], [2.796, 3.89, 12.381], [4.54, 7.725, 9.654], [10.026, 8.776, 5.458], [5.055, 3.831, 6.193], [6.277, 4.07, 12.127], [8.63, 1.104, 10.204], [8.08, 2.36, 7.899], [4.387, 6.496, 10.696], [9.639, 4.758, 11.447], [8.375, 5.534, 12.2], [10.437, 7.407, 7.657], [7.34, 1.659, 12.257], [5.292, 5.45, 6.125], [2.692, 6.386, 6.476], [2.535, 0.699, 9.574], [8.342, 5.941, 9.085], [5.632, 6.515, 11.767], [9.61, 5.334, 9.92], [0.071, 2.704, 6.818], [8.96, 0.892, 5.841], [1.94, 4.395, 9.966], [1.59, 8.688, 14.124], [0.568, 5.229, 12.077], [0.644, 9.561, 11.156], [9.948, 10.167, 6.308], [8.339, 5.241, 7.644], [8.464, 3.611, 5.626], [7.498, 1.561, 9.168], [7.939, 6.308, 18.883], [1.042, 8.774, 12.539], [4.762, 2.044, 11.928], [4.161, 2.634, 6.81], [5.199, 0.071, 7.959], [8.218, 5.172, 6.025], [0.951, 0.298, 6.306], [2.693, 2.35, 6.139], [10.4, 7.28, 6.026], [2.547, 5.174, 7.569], [3.906, 0.121, 8.938], [10.187, 8.661, 10.156], [8.208, 7.57, 8.926], [5.4, 6.366, 7.492], [3.919, 6.022, 5.442], [6.625, 0.3, 8.667], [1.715, 1.569, 8.468], [2.562, 1.734, 10.819], [4.995, 1.237, 6.833], [9.597, 8.398, 8.657], [3.162, 4.442, 8.897], [3.12, 7.67, 7.37], [1.366, 6.71, 5.624], [6.86, 5.45, 11.551], [7.747, 7.769, 16.878], [1.734, 9.83, 22.554], [1.736, 6.332, 22.558], [8.042, 9.724, 18.542], [3.734, 4.626, 18.351], [1.733, 2.829, 22.554], [6.62, 9.558, 16.991], [0.608, 2.895, 15.091], [3.882, 1.156, 18.13], [3.106, 9.353, 14.263], [2.755, 2.814, 18.455], [5.3, 6.367, 18.969], [4.732, 2.123, 16.354], [4.14, 4.582, 20.544], [4.659, 10.063, 16.522], [9.389, 4.588, 20.543], [2.885, 8.081, 22.13], [5.386, 9.874, 18.871], [10.324, 1.048, 16.954], [9.393, 8.08, 20.545], [2.783, 6.417, 18.474], [2.882, 1.08, 22.127], [6.66, 1.083, 20.741], [1.332, 6.468, 16.876], [0.299, 9.83, 21.025], [5.55, 6.332, 21.029], [3.877, 8.251, 18.403], [9.19, 8.02, 18.476], [9.386, 1.086, 20.542], [1.414, 4.582, 20.74], [9.426, 9.834, 22.493], [9.424, 2.834, 22.494], [7.698, 4.835, 16.842], [9.427, 6.332, 22.5], [5.265, 4.784, 17.027], [0.062, 6.353, 18.831], [1.18, 9.881, 17.157], [9.198, 4.624, 18.427], [6.664, 4.583, 20.738], [8.02, 2.921, 18.498], [0.015, 2.91, 18.806], [2.387, 1.051, 16.536], [4.136, 1.081, 20.544], [6.987, 6.331, 22.557], [4.177, 9.833, 22.502], [0.055, 0.522, 11.512], [6.49, 3.018, 17.01], [8.131, 1.082, 22.126], [2.738, 9.996, 18.608], [4.177, 6.329, 22.498], [8.136, 8.081, 22.128], [1.419, 8.081, 20.738], [2.882, 4.579, 22.128], [6.983, 2.834, 22.555], [6.667, 8.08, 20.74], [5.546, 2.833, 21.028], [6.985, 9.83, 22.555], [9.049, 1.096, 18.424], [10.385, 4.743, 16.813], [5.547, 9.831, 21.029], [7.601, 2.655, 15.232], [5.292, 7.712, 16.874], [0.297, 2.832, 21.025], [7.78, 9.971, 15.258], [8.134, 4.582, 22.128], [1.411, 1.081, 20.738], [1.145, 2.932, 16.966], [0.299, 6.333, 21.028], [5.361, 2.639, 18.837], [3.897, 0.676, 14.987], [4.142, 8.087, 20.547], [4.173, 2.831, 22.497], [7.505, 1.076, 14.27], [2.405, 4.648, 16.706], [3.932, 8.265, 15.548], [6.416, 1.016, 18.979], [6.567, 6.286, 17.499], [9.433, 8.894, 15.369], [1.484, 7.18, 14.794], [5.67, 0.724, 14.081], [10.42, 8.115, 16.903], [0.436, 1.138, 14.386], [1.955, 3.594, 14.146], [2.499, 8.239, 16.879], [9.44, 3.804, 15.258], [2.76, 1.696, 13.584], [0.028, 9.801, 18.889], [7.129, 1.039, 17.293]]}, "structure_after_r2SCAN": {"cell_angstrom": [10.5, 10.5, 28.0], "elements": "O Si O Si O O O Si Si Si Si O O O O O O O Si O O O O O O O O Si Si O O O Si Si Si Si O O O O O Si O Si Si O O Si O O O Si Si Si O O Si O O O O O O O O O O Si Si O O Si O O O O Hf O Hf O Hf O O O O O O O Hf O O O O Hf O Hf Hf Hf Hf Hf O O O O O O O O Hf Hf O O O O O O O O Hf Hf O O Hf O Hf O O Hf O Hf O Hf O O Hf O Hf O Hf Hf O Hf O O Ta O Li Li Ta Li O O O Li Li O Li O O O", "tags": "1110001101110111100011001101110100101100111100011110000000010000010000011221121111111212211212212211222212111121112221121222222221121121221211221111111111111111", "positions_angstrom": [[9.486, 3.151, 11.62], [3.155, 2.332, 12.121], [6.466, 2.586, 9.923], [8.991, 2.382, 6.545], [5.299, 9.043, 7.444], [9.316, 6.219, 5.459], [0.54, 9.711, 14.896], [9.174, 1.499, 11.704], [4.609, 7.704, 8.027], [2.028, 5.056, 11.444], [6.158, 2.599, 11.499], [1.89, 9.846, 10.155], [9.418, 9.768, 7.807], [9.14, 1.074, 13.345], [7.057, 5.46, 9.934], [2.932, 6.418, 11.474], [4.341, 5.164, 9.758], [3.86, 3.095, 8.333], [1.38, 1.75, 6.904], [6.755, 5.609, 5.452], [2.777, 3.926, 12.359], [4.533, 7.73, 9.65], [10.026, 8.776, 5.458], [5.055, 3.831, 6.193], [6.26, 4.081, 12.106], [8.612, 1.105, 10.192], [8.08, 2.36, 7.899], [4.371, 6.505, 10.692], [9.615, 4.764, 11.445], [8.354, 5.554, 12.192], [10.437, 7.407, 7.657], [7.265, 1.644, 12.206], [5.292, 5.45, 6.125], [2.692, 6.386, 6.476], [2.53, 0.7, 9.567], [8.342, 5.941, 9.085], [5.626, 6.526, 11.75], [9.604, 5.34, 9.919], [0.071, 2.704, 6.818], [8.96, 0.892, 5.841], [1.929, 4.413, 9.952], [1.476, 8.663, 14.036], [0.546, 5.239, 12.062], [0.612, 9.585, 11.122], [9.948, 10.167, 6.308], [8.339, 5.241, 7.644], [8.464, 3.611, 5.626], [7.485, 1.57, 9.16], [7.727, 6.305, 18.761], [0.964, 8.735, 12.459], [4.711, 2.094, 11.878], [4.161, 2.634, 6.81], [5.199, 0.071, 7.959], [8.218, 5.172, 6.025], [0.951, 0.298, 6.306], [2.693, 2.35, 6.139], [10.4, 7.28, 6.026], [2.547, 5.174, 7.569], [3.906, 0.121, 8.938], [10.162, 8.678, 10.141], [8.208, 7.57, 8.926], [5.4, 6.366, 7.492], [3.919, 6.022, 5.442], [6.625, 0.3, 8.667], [1.715, 1.569, 8.468], [2.526, 1.758, 10.783], [4.995, 1.237, 6.833], [9.597, 8.398, 8.657], [3.162, 4.442, 8.897], [3.12, 7.67, 7.37], [1.366, 6.71, 5.624], [6.846, 5.456, 11.532], [7.559, 7.756, 16.749], [1.5, 9.84, 22.404], [1.501, 6.343, 22.408], [7.831, 9.727, 18.4], [3.539, 4.63, 18.199], [1.498, 2.84, 22.404], [6.442, 9.549, 16.85], [0.471, 2.915, 14.953], [3.685, 1.16, 18.01], [2.984, 9.326, 14.151], [2.55, 2.821, 18.313], [5.082, 6.353, 18.822], [4.55, 2.119, 16.218], [3.905, 4.593, 20.394], [4.462, 10.033, 16.418], [9.154, 4.598, 20.393], [2.65, 8.091, 21.98], [5.184, 9.892, 18.733], [10.131, 1.056, 16.797], [9.158, 8.09, 20.395], [2.585, 6.421, 18.313], [2.647, 1.091, 21.977], [6.426, 1.093, 20.591], [1.149, 6.462, 16.744], [0.064, 9.841, 20.875], [5.315, 6.342, 20.879], [3.683, 8.275, 18.254], [8.991, 8.024, 18.323], [9.151, 1.097, 20.392], [1.18, 4.593, 20.59], [9.191, 9.845, 22.343], [9.189, 2.845, 22.344], [7.509, 4.847, 16.695], [9.193, 6.342, 22.35], [5.071, 4.782, 16.882], [-0.156, 6.357, 18.682], [0.996, 9.883, 17.027], [8.994, 4.624, 18.275], [6.43, 4.594, 20.588], [7.815, 2.923, 18.341], [-0.2, 2.914, 18.66], [2.21, 1.045, 16.398], [3.901, 1.092, 20.394], [6.752, 6.342, 22.407], [3.942, 9.843, 22.352], [0.04, 0.547, 11.498], [6.302, 3.027, 16.854], [7.896, 1.093, 21.976], [2.53, 10.006, 18.482], [3.942, 6.34, 22.348], [7.901, 8.092, 21.978], [1.185, 8.092, 20.588], [2.647, 4.59, 21.978], [6.748, 2.844, 22.405], [6.432, 8.091, 20.59], [5.311, 2.844, 20.878], [6.751, 9.841, 22.405], [8.85, 1.094, 18.265], [10.196, 4.744, 16.67], [5.313, 9.841, 20.879], [7.462, 2.663, 15.11], [5.108, 7.709, 16.746], [0.062, 2.843, 20.875], [7.666, 9.934, 15.16], [7.899, 4.593, 21.978], [1.176, 1.092, 20.588], [0.958, 2.93, 16.838], [0.064, 6.343, 20.878], [5.162, 2.643, 18.685], [3.765, 0.656, 14.886], [3.907, 8.098, 20.397], [3.938, 2.842, 22.347], [7.384, 1.052, 14.201], [2.231, 4.644, 16.551], [3.771, 8.243, 15.441], [6.235, 1.023, 18.828], [6.371, 6.282, 17.377], [9.29, 8.85, 15.197], [1.345, 7.152, 14.683], [5.55, 0.704, 13.993], [10.234, 8.114, 16.759], [0.315, 1.12, 14.334], [1.909, 3.604, 14.119], [2.315, 8.256, 16.745], [9.3, 3.835, 15.102], [2.661, 1.718, 13.511], [-0.192, 9.81, 18.736], [6.938, 1.037, 17.123]]}, "run_times": ["melt and quench of 2 cells with the learned potential PET-MAD, 64 runs (160 atoms): 2,686 to 5,239 s each on 4 vCPUs (AMD EPYC, Intel Xeon).", "r²SCAN relaxation, 127 runs (160 atoms): 99 to 911 s each on 16 vCPUs (AMD EPYC, Intel Xeon).", "HSE06 single point, 3 runs (160 atoms): 622 to 738 s each on 16 vCPUs (Intel Xeon)."]}